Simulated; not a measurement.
{"layers_of": "P", "formula": "P", "series": "Only the coverage changes.", "face": "PtSi(011)", "about": "Part of a network of reactions for the thermal atomic layer deposition of PtSi on itself. The slab was cut from the crystal at rev-vdW-DF2's lattice (a = 5.657, b = 3.626, c = 5.967 Å), and is 8.2 Å thick, with its lowest 50% of atoms held and Si outermost. In rev-vdW-DF2 it had the lowest surface energy of 37 endings of 9 low-index faces that aren't polar, each in its smallest cell, at chemical potentials midway between those of the film's equilibria with its two neighbouring solids. In rev-vdW-DF2's tests of this slab with Cl, CO and an adatom, a finer k-mesh than the energies' moved an energy of adsorption by up to 0.02 eV (1.4%), and more held layers by 0.11 eV (9.7%), where the percentages are of those energies' mean size.", "method": "Plane-wave PAW DFT in our DFT code. rev-vdW-DF2 made the structures and vibrations, from starts that learned potentials proposed, and r²SCAN+rVV10, optB88-vdW and RPBE are single points on those structures. optB88-vdW is close kin to rev-vdW-DF2, so their agreement shows little. RPBE has no dispersion, so it binds large fragments too weakly, to the slab and to each other. A star marks what is adsorbed. Energies are electronic, with no zero-point energy unless they say so. PET-MAD ran with D3 dispersion. The slab is Pt48Si48, with its lowest 48 atoms held, in a cell of 1.58 nm² by 25 Å, with a dipole correction. Its k-mesh is 2×2 shifted for structures and 2×2 shifted for energies, which are extrapolated from a Gaussian smearing of 0.2 eV. Each energy had a search for lower electronic states. rev-vdW-DF2's also tested for a magnet, and the other methods have spin only where it found one. Each layer is the lowest that was found with every copy whole and touching the slab, and with no atom of the slab over about 1.8 Å from its site. It has to repeat with the cell, so an order that doesn't fit is missed. Copies may not come within bonding distance, of about 1.25 single bonds, except by metal, Si or B atoms, or as bare P. Nothing here tests a layer against breaking up, or against a compound of the film.", "known_errors": ["Against 9 binding energies of H, O and small molecules on Ru, Rh and Ir, derived from measurements, the mean absolute error was 0.33 eV (29% of the mean size) in rev-vdW-DF2, 0.49 (43%) in r²SCAN+rVV10, 0.33 (29%) in optB88-vdW and 0.29 (25%) in RPBE. In rev-vdW-DF2, all of them were too strong. RPBE's error is mostly that of NH₃ and two alkanes, which it binds too weakly or not at all. In rev-vdW-DF2, 7 differences between them of over 0.2 eV (0.61 on average) were 25% off, and 100% had the right sign. So rev-vdW-DF2 missed our pass mark (0.2 eV and 25%, with differences under 50% off and 85% right in sign). Trends between faces are barely tested. No measured case had a halogen, a precursor or a large ligand, or was on Mo or a compound.", "Against the 7 densest layers seen in vacuum on Ru and Rh, the mean absolute error was 0.10 of a layer (17% of the mean size) in rev-vdW-DF2, 0.14 (23%) in r²SCAN+rVV10, 0.10 (17%) in optB88-vdW and 0.08 (14%) in RPBE. Ours end where one more molecule binds by under 30 kT, partly at assumed temperatures, and Cl's and Br's were 56% and 31% too dense in rev-vdW-DF2, though slow sticking may limit the measured ones. Against 2 measured falls of binding with coverage on Ru, the mean absolute error was 0.18 eV (41% of the mean size) in rev-vdW-DF2, 0.15 (34%) in r²SCAN+rVV10, 0.18 (40%) in optB88-vdW and 0.07 (16%) in RPBE. So rev-vdW-DF2 met our pass mark (20% in the layers, and 0.2 eV and 50% in the falls). No measured case was of a large ligand, or on Mo or a compound.", "For 42 random fragments and faces, a search twice as long from another seed differed by 0.010 eV a copy on average over 216 counts (4% of their mean change with coverage), and 0.24 at worst, where no atom of the slab had moved by over 0.8 Å. Where one had, it was 0.037 eV a copy on average over 69 counts (11% of their mean change with coverage), and 0.23 at worst.", "In 54 random cases with no spin in the narrower cells, VASP's r²SCAN+rVV10 gave the changes in a copy's mean energy with coverage within 0.011 eV of this program's on average (2.4% of their mean size), and 0.05 eV at worst."], "search": "At each count the learned potential PET-MAD began 64 to 128 relaxations, of ordered and random arrangements and of changes to the lowest. Another learned potential also ranked the lowest, with short anneals. DFT relaxed up to 4 of each count, and a lower one may exist.", "reaction": "PH3(g) → P* + 1.5 H2(g)", "how_to_read": "A further copy's energy is the mean for those added since the row before. Structures have z from the clean slab's highest atom. Only the last listed copy vibrates, with everything else still, and it needn't be a typical one.", "clean_face_in_rev-vdW-DF2": {"sides_Å": [[13.3, 0.0], [-5.96, 11.88]], "repeats_of_its_smallest_cell": 4, "work_function_eV": 5.07, "highest_atoms_Å": "Si 3.23 7.17 -1.88; Si -1.58 10.14 -1.88; Si 8.04 4.20 -1.88; Si -0.44 1.22 -1.88; Si 4.39 10.55 -1.88; Si 5.53 1.64 -1.88; Si 9.20 7.59 -1.88; Si 0.72 4.61 -1.88; Pt 5.21 8.37 -1.12; Pt 0.40 11.34 -1.12; Pt 10.02 5.40 -1.12; Pt 1.54 2.43 -1.12; Pt 10.53 0.98 -1.12; Pt 5.72 3.95 -1.12; Pt -3.91 9.89 -1.12; Pt 0.90 6.92 -1.12; Pt 7.83 1.90 -0.97; Pt 3.02 4.87 -0.96; Pt 6.69 10.82 -0.96; Pt -1.80 7.84 -0.97; Pt 2.43 9.34 -0.97; Pt 3.58 0.42 -0.97; Pt 7.24 6.37 -0.97; Pt -1.24 3.40 -0.97; Si 0.15 9.08 0.00; Si 1.30 0.17 0.00; Si 4.96 6.11 0.00; Si 9.77 3.14 0.00; Si 2.66 11.63 0.00; Si 3.81 2.72 0.00; Si 7.48 8.66 0.00; Si -1.00 5.69 -0.01"}, "layers": [{"copies": 1, "per_nm²": 0.6, "each_further_copy_eV": {"rev-vdW-DF2": -0.23, "r²SCAN+rVV10": -0.16, "optB88-vdW": -0.19, "RPBE": 0.16, "range": "0.39 eV, 211% of their mean size (0.07 eV without RPBE)", "signs": "differ, but only by RPBE's"}, "in_rev-vdW-DF2": {"copies_by_their_bonds": {"P to 2 Pt and 1 Si": 1}, "bonds_to_the_slab_Å": {"P–Pt": "2.47 to 2.49", "P–Si": "2.22"}, "mean_bader_charge_e": -0.4, "work_function_eV": 5.08, "largest_move_of_a_slab_atom_Å": 0.23, "the_last_copy's_wavenumbers_cm-1": "192 208 347", "structure_Å": "P 5.87 9.54 1.04"}}, {"copies": 4, "per_nm²": 2.5, "each_further_copy_eV": {"rev-vdW-DF2": -0.65, "r²SCAN+rVV10": -0.72, "optB88-vdW": -0.59, "RPBE": -0.35, "range": "0.37 eV, 64% of their mean size (0.13 eV without RPBE)", "signs": "agree"}, "mean_of_all_copies_eV": {"rev-vdW-DF2": -0.55, "r²SCAN+rVV10": -0.58, "optB88-vdW": -0.49, "RPBE": -0.22}, "in_rev-vdW-DF2": {"copies_by_their_bonds": {"P to 1 Pt and 1 Si": 4}, "bonds_to_the_slab_Å": {"P–Pt": "2.53 to 2.62", "P–Si": "2.21 to 2.23"}, "to_the_nearest_other_copy_Å": "2.29 to 2.30", "contacts_of_bonding_length_between_copies": {"P–P": 2}, "mean_bader_charge_e": -0.4, "work_function_eV": 5.03, "largest_move_of_a_slab_atom_Å": 0.13, "the_last_copy's_wavenumbers_cm-1": "188 259 349", "structure_Å": "P 8.56 2.32 1.51; P 3.71 5.33 1.51; P 10.07 0.59 1.37; P 5.24 3.62 1.37"}}, {"copies": 8, "per_nm²": 5.1, "each_further_copy_eV": {"rev-vdW-DF2": -0.53, "r²SCAN+rVV10": -0.55, "optB88-vdW": -0.47, "RPBE": -0.18, "range": "0.37 eV, 86% of their mean size (0.08 eV without RPBE)", "signs": "agree"}, "mean_of_all_copies_eV": {"rev-vdW-DF2": -0.54, "r²SCAN+rVV10": -0.56, "optB88-vdW": -0.48, "RPBE": -0.2}, "in_rev-vdW-DF2": {"copies_by_their_bonds": {"P to 1 Pt and 1 Si": 8}, "bonds_to_the_slab_Å": {"P–Pt": "2.55 to 2.63", "P–Si": "2.22"}, "to_the_nearest_other_copy_Å": "2.29", "contacts_of_bonding_length_between_copies": {"P–P": 4}, "mean_bader_charge_e": -0.41, "work_function_eV": 5.04, "largest_move_of_a_slab_atom_Å": 0.17, "the_last_copy's_wavenumbers_cm-1": "183 257 351", "structure_Å": "P 7.40 11.28 1.53; P 8.55 2.37 1.53; P 3.74 5.34 1.53; P -1.08 8.31 1.53; P -4.36 9.58 1.39; P 10.09 0.67 1.39; P 5.27 3.64 1.39; P 0.46 6.61 1.39"}}, {"copies": 12, "per_nm²": 7.6, "each_further_copy_eV": {"rev-vdW-DF2": -0.56, "r²SCAN+rVV10": -0.52, "optB88-vdW": -0.58, "RPBE": -0.32, "range": "0.26 eV, 53% of their mean size (0.06 eV without RPBE)", "signs": "agree"}, "mean_of_all_copies_eV": {"rev-vdW-DF2": -0.54, "r²SCAN+rVV10": -0.55, "optB88-vdW": -0.51, "RPBE": -0.24}, "in_rev-vdW-DF2": {"copies_by_their_bonds": {"P to 1 Si": 8, "P to 1 Pt and 1 Si": 2, "P to 1 Pt": 2}, "bonds_to_the_slab_Å": {"P–Pt": "2.51 to 2.58", "P–Si": "2.29 to 2.79"}, "to_the_nearest_other_copy_Å": "2.21 to 2.24", "contacts_of_bonding_length_between_copies": {"P–P": 12}, "mean_bader_charge_e": -0.21, "work_function_eV": 5.05, "largest_move_of_a_slab_atom_Å": 0.18, "the_last_copy_is_bonded": "P to 1 Si", "the_last_copy's_wavenumbers_cm-1": "211 291 339", "structure_Å": "P 1.75 0.68 2.21; P -3.05 3.63 2.22; P 5.25 8.95 1.47; P 6.26 -2.18 2.15; P 5.33 6.85 2.16; P 2.30 8.86 1.57; P 3.77 0.01 1.52; P -1.05 2.93 1.51; P 3.48 2.11 2.19; P -1.29 5.04 2.18; P 7.21 8.11 2.14; P 8.11 -0.90 2.19"}}, {"copies": 16, "per_nm²": 10.1, "each_further_copy_eV": {"rev-vdW-DF2": -0.3, "r²SCAN+rVV10": -0.19, "optB88-vdW": -0.31, "RPBE": 0.24, "range": "0.55 eV, 212% of their mean size (0.12 eV without RPBE)", "signs": "differ, but only by RPBE's"}, "mean_of_all_copies_eV": {"rev-vdW-DF2": -0.48, "r²SCAN+rVV10": -0.46, "optB88-vdW": -0.46, "RPBE": -0.12}, "in_rev-vdW-DF2": {"copies_by_their_bonds": {"P to 1 Si": 8, "P to 1 Pt": 8}, "bonds_to_the_slab_Å": {"P–Pt": "2.48 to 2.53", "P–Si": "2.23 to 2.32"}, "to_the_nearest_other_copy_Å": "2.31 to 2.32", "contacts_of_bonding_length_between_copies": {"P–P": 16}, "mean_bader_charge_e": -0.19, "work_function_eV": 5.12, "largest_move_of_a_slab_atom_Å": 0.25, "the_last_copy_is_bonded": "P to 1 Pt", "the_last_copy's_wavenumbers_cm-1": "248 255 266", "structure_Å": "P 0.08 9.19 2.18; P -0.02 11.40 1.51; P 9.61 5.46 1.51; P 6.94 8.99 2.20; P -1.55 6.02 2.20; P 1.23 0.28 2.18; P 6.50 11.19 1.63; P 8.08 0.08 2.20; P 1.13 2.49 1.51; P 4.80 8.43 1.51; P 9.71 3.25 2.18; P 2.83 5.25 1.63; P 4.90 6.22 2.18; P 3.27 3.05 2.20; P 7.65 2.28 1.63; P -1.98 8.23 1.63"}}, {"copies": 20, "per_nm²": 12.7, "mean_of_all_copies_eV": {"rev-vdW-DF2": -0.41, "r²SCAN+rVV10": -0.37, "optB88-vdW": -0.37, "RPBE": 0.01}, "in_rev-vdW-DF2": {"copies_by_their_bonds": {"P to 1 Si": 6, "P to 1 Pt": 4, "P to 1 Pt and 2 Si": 3, "P to 2 Pt": 2, "P to 2 Si": 2, "P to 1 Pt and 1 Si": 2, "P to 2 Pt and 1 Si": 1}, "bonds_to_the_slab_Å": {"P–Pt": "2.35 to 2.70", "P–Si": "2.23 to 2.84"}, "to_the_nearest_other_copy_Å": "2.17 to 2.29", "contacts_of_bonding_length_between_copies": {"P–P": 19}, "mean_bader_charge_e": -0.22, "work_function_eV": 5.09, "largest_move_of_a_slab_atom_Å": 1.31, "the_last_copy_is_bonded": "P to 1 Pt", "the_last_copy's_wavenumbers_cm-1": "220 308 318", "structure_Å": "P 11.57 0.46 1.00; P 9.60 0.85 1.92; P 4.91 7.59 2.06; P 0.43 10.98 1.27; P -0.78 2.49 1.47; P 1.59 7.73 2.36; P 6.83 2.55 1.56; P 8.32 7.90 2.09; P 4.38 -0.06 1.26; P 1.34 1.95 1.24; P 1.66 5.95 1.06; P -3.16 10.61 2.36; P 7.96 5.79 1.25; P 4.66 2.11 2.01; P -3.24 8.85 0.93; P 6.31 4.63 2.29; P 9.92 4.82 1.27; P -0.11 5.12 2.00; P 6.84 10.79 1.92; P 3.27 9.00 1.62"}}, {"copies": 24, "per_nm²": 15.2, "mean_of_all_copies_eV": {"rev-vdW-DF2": -0.3, "r²SCAN+rVV10": -0.25, "optB88-vdW": -0.25, "RPBE": 0.14}, "in_rev-vdW-DF2": {"copies_by_their_bonds": {"P to 1 Si": 8, "P to 1 Pt": 8, "P to 1 Pt and 1 Si": 8}, "bonds_to_the_slab_Å": {"P–Pt": "2.38 to 2.73", "P–Si": "2.22 to 2.82"}, "to_the_nearest_other_copy_Å": "2.15 to 2.27", "contacts_of_bonding_length_between_copies": {"P–P": 27}, "mean_bader_charge_e": -0.14, "work_function_eV": 4.63, "largest_move_of_a_slab_atom_Å": 1.29, "the_last_copy_is_bonded": "P to 1 Si", "the_last_copy's_wavenumbers_cm-1": "223 272 312", "structure_Å": "P 7.80 8.62 2.24; P 9.45 3.52 2.05; P 7.60 2.31 1.37; P 4.70 8.36 1.47; P -1.75 6.31 2.32; P -2.00 8.33 1.39; P -3.68 9.73 1.56; P 2.88 5.28 1.39; P 2.61 3.44 2.63; P 6.49 11.44 1.62; P 2.60 8.78 1.62; P -1.03 3.22 1.72; P 7.97 0.30 2.31; P 11.15 1.27 1.48; P 1.36 6.86 1.54; P 4.09 0.29 2.07; P 1.03 2.59 1.32; P -0.10 9.34 2.10; P 1.13 0.48 2.19; P 0.06 11.50 1.38; P 9.64 5.65 1.32; P 7.65 6.44 1.65; P 5.88 3.67 1.37; P 4.84 6.20 2.15"}}], "denser_layers": "With 25 copies PET-MAD's relaxations left no such layer: a copy rose out of contact with the slab (30 starts); one of the slab's atoms left its site (2 starts). DFT didn't try that count. So the last row is where the search ended, and a real layer may saturate before or after it.", "whether_the_methods_agree_on_further_copies": {"margin_eV": 0.05, "on_each_member's_sign": {"agree": 3, "disagree": 2}, "on_each_pair's_order": {"agree": 7, "disagree": 1, "too_close_to_tell": 2}}, "doubts": ["Some of these results are doubtful; see the notes after them."], "notes_on_the_results": {"doubts": ["With 20, 24 in the cell, atoms of the slab move by up to 1.3 Å, which the listed structures don't show. So those energies include a lifting of atoms or a rebuilding of the face, which wasn't searched for itself. They can lie several eV a cell above the lowest, so no further copy's energy is listed between such a row and the next."]}, "run_times": ["a search for a fragment's layers with the learned potential PET-MAD (124 atoms): 2,664 s on 16 vCPUs (AMD EPYC).", "anneals by molecular dynamics, and relaxations with a learned potential, and not DFT, 7 runs (97 to 120 atoms): 97 to 151 s each on one shared H100.", "relaxations with a learned potential, and not DFT, 7 runs (97 to 120 atoms): 1 to 2 s each on one shared H100.", "rev-vdW-DF2 relaxation of a slab in our DFT code, 27 runs (96 to 120 atoms): 43 to 604 s each on 16 vCPUs (AMD EPYC, Intel Xeon).", "rev-vdW-DF2 single point on a slab in our DFT code, with a search for lower electronic states, 9 runs (96 to 120 atoms): 25 to 421 s each on 16 vCPUs (AMD EPYC).", "r²SCAN+rVV10 single point on a slab in our DFT code, with a search for lower electronic states, 8 runs (96 to 120 atoms): 137 to 269 s each on 16 vCPUs (AMD EPYC).", "optB88-vdW single point on a slab in our DFT code, with a search for lower electronic states, 8 runs (96 to 120 atoms): 42 to 81 s each on 16 vCPUs (AMD EPYC).", "RPBE single point on a slab in our DFT code, with a search for lower electronic states, 8 runs (96 to 120 atoms): 25 to 51 s each on 16 vCPUs (AMD EPYC).", "rev-vdW-DF2 force constants of an adsorbate by finite differences in our DFT code, 7 runs (97 to 120 atoms): 161 to 220 s each on 16 vCPUs (AMD EPYC, Intel Xeon)."]}